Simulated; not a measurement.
{"material": "amorphous Ge₂₆Te₇₄", "family": "selector and phase-change alloys", "design": {"base": "Te", "second": "Ge", "second_percent": 26, "third": null, "third_percent": 0, "fourth": null, "fourth_percent": 0}, "nominal_atomic_percent": {"Ge": 26.0, "Te": 74.0}, "method": "One cell of this glass, which learned potentials quenched from the melt and DFT then relaxed. One cell's values scatter about the glass's. The melts were cooled under a load, which was chosen to bring six trial glasses near their measured densities. So fast a quench leaves more disorder than a real glass has, and the composition may really crystallise or unmix. VASP then calculated the cells in r²SCAN+rVV10 at one k-point, without spin. A cell counts as relaxed if no force is over 0.15 eV/Å. A learned potential proposes how the ions follow a strain or a field, and directions in which it slides are pinned. That can leave one cell's modulus a fifth too high. The moduli are Voigt's averages, an upper bound. Neighbours are counted within 0.4 Å of the sum of their covalent radii but not across four-membered rings, and their means are over the atoms. The mean bond length averages each kind of bond's median. The formation energy is from the elements' crystals and molecules, whose runs had their own cutoff and k-meshes, with no correction. The electrons' responses are plain r²SCAN's. The spectrum is of independent electrons on a finer mesh, with the empty bands raised by HSE06's shift. Tauc's line is fitted where α is 100,000 to 400,000 per cm. The index is at 1550 nm, from that spectrum alone. The index leaves out the defects' absorption, below the Tauc gap or under 0.25 eV in r²SCAN. A nearly gapless cell's index can be a fifth from the others'.", "check_against_measurements": {"summary": "Against measurements on chalcogenide films and glasses, this method's mean error, and its root-mean-square error in a change, were: density 3% low and 4% (32 cases, and 1 with no value); Young's modulus 14% low and 20% (32 cases); index 7% high and 11% (18 cases); dielectric constant κ 4% high and 24% (8 cases, and 2 with no value); Tauc gap 22% low and 29% (27 cases). Over amorphous materials of all sorts, they were 1% high and 2% for 50 bond lengths, and 1% high and 13% for 53 coordination numbers. Between like materials the Tauc gap did no better than predicting no change. There were too few cases to judge dielectric constant κ. No formation energy or thermal conductivity was compared.", "properties": {"density": {"bar": "met", "least_change_taken_as_resolved": "10%"}, "Young's modulus": {"bar": "missed, with an error in a change of 20%, against a bar of 13% and 44% for predicting no change", "least_change_taken_as_resolved": "22%"}, "refractive index": {"bar": "missed, with an error in a change of 11%, against a bar of 3.5% and 22% for predicting no change", "least_change_taken_as_resolved": "13%"}, "mean bond length": {"bar": "missed, with an error in a change of 2.7% among films, against a bar of 2% and 22% for predicting no change", "least_change_taken_as_resolved": "4%"}, "mean coordination number": {"bar": "missed, with an error in a change of 13% (15% among films), against a bar of 10% and 69% for predicting no change", "least_change_taken_as_resolved": "17%"}}, "failed": {"Tauc gap, between like materials": "an error in a change of 29%, against a bar of 9% and 24% for predicting no change"}}, "atoms_in_the_cell": {"Ge": 26, "Te": 74}, "density_g_per_cm3": 5.378, "youngs_modulus_gpa": 20.348, "mean_coordination": 2.66, "mean_bond_length_angstrom": 2.709, "formation_energy_ev_per_atom": 0.066, "refractive_index": 4.507, "tauc_gap_ev": 0.606, "bulk_modulus_gpa": 16.336, "shear_modulus_gpa": 7.872, "hse06_gap_between_levels_at_gamma_ev": 0.711, "failures": ["It gave no response to a field. Its ε∞ was very uneven or far too large, as a level in the gap can make it, and is left out."], "structure_from_the_learned_potential": {"cubic_cell_side_angstrom": 15.045, "positions_angstrom": {"Ge": [[9.768, 12.573, 2.822], [7.165, 3.16, 13.635], [2.127, 3.197, 8.688], [0.856, 6.214, 6.866], [11.99, 3.737, 12.469], [13.734, 9.976, 10.718], [3.278, 11.563, 5.813], [9.903, 8.741, 1.511], [7.302, 13.74, 9.327], [14.593, 12.775, 13.427], [2.766, 7.606, 13.72], [8.719, 0.417, 11.618], [1.922, 13.699, 1.303], [8.849, 1.273, 6.238], [4.646, 10.368, 12.866], [14.209, 0.929, 0.03], [10.397, 9.691, 8.804], [4.139, 4.68, 11.548], [3.267, 7.899, 4.729], [11.903, 7.44, 13.448], [7.072, 11.066, 0.607], [8.718, 4.77, 6.236], [5.414, 3.401, 1.875], [13.103, 0.754, 10.981], [8.783, 8.562, 5.647], [14.342, 10.113, 6.186]], "Te": [[12.038, 10.008, 12.763], [0.694, 2.766, 3.227], [0.428, 14.042, 5.795], [7.112, 6.692, 6.67], [5.331, 0.874, 1.072], [10.959, 10.541, 4.041], [3.598, 8.688, 11.235], [9.672, 6.924, 14.564], [8.103, 4.458, 11.622], [11.07, 7.812, 7.04], [14.341, 7.513, 9.946], [3.561, 14.926, 8.162], [4.681, 2.515, 12.988], [14.461, 14.413, 2.183], [1.003, 9.207, 3.943], [8.138, 10.673, 7.842], [6.822, 10.172, 3.047], [13.839, 6.867, 0.126], [13.513, 4.166, 4.227], [2.087, 1.43, 10.541], [9.082, 12.948, 11.084], [4.171, 4.78, 8.984], [12.382, 13.563, 12.293], [0.343, 3.153, 0.508], [12.512, 11.31, 8.753], [4.564, 9.381, 6.459], [3.145, 0.562, 2.759], [8.573, 13.851, 7.018], [11.687, 14.519, 7.967], [7.382, 2.937, 7.501], [1.821, 5.415, 12.45], [14.291, 0.166, 8.712], [11.396, 1.946, 6.513], [3.077, 10.694, 14.933], [1.479, 8.331, 8.315], [5.724, 3.125, 4.408], [4.999, 12.701, 0.395], [13.359, 12.23, 4.757], [4.572, 7.561, 2.52], [1.156, 14.814, 13.714], [0.336, 8.888, 13.815], [11.188, 3.727, 14.948], [7.598, 4.355, 0.836], [2.994, 5.436, 5.599], [2.216, 6.398, 1.686], [12.513, 8.729, 2.045], [3.592, 4.432, 0.203], [6.564, 1.003, 10.277], [14.119, 6.741, 4.997], [6.076, 6.447, 11.883], [9.448, 12.102, 0.248], [11.752, 6.054, 11.249], [10.778, 14.814, 3.525], [8.676, 7.078, 3.289], [8.086, 1.168, 3.728], [0.843, 11.248, 11.688], [6.798, 9.232, 13.867], [4.815, 13.612, 5.944], [11.62, 0.987, 14.541], [8.256, 0.825, 14.138], [9.381, 9.191, 11.182], [4.914, 12.856, 12.101], [11.007, 4.926, 7.545], [14.888, 4.478, 8.516], [9.533, 4.452, 3.731], [5.0, 12.38, 9.331], [2.543, 2.019, 6.439], [7.328, 12.822, 3.695], [13.893, 11.973, 0.831], [1.101, 11.845, 7.346], [14.414, 2.775, 12.097], [6.986, 8.882, 9.659], [10.723, 2.078, 10.72], [2.603, 11.427, 3.333]]}}, "structure_relaxed_by_dft": {"cubic_cell_side_angstrom": 15.181, "positions_angstrom": {"Ge": [[9.825, 12.568, 3.13], [7.293, 3.192, 13.778], [2.148, 3.207, 8.823], [0.824, 6.208, 6.982], [12.012, 3.702, 12.568], [13.919, 9.954, 10.841], [3.34, 11.681, 5.662], [9.668, 8.682, 1.46], [7.302, 13.95, 9.257], [14.895, 12.812, 13.456], [2.472, 7.863, 14.395], [8.743, 0.374, 11.729], [2.01, 13.852, 1.205], [8.776, 1.513, 6.179], [5.023, 10.44, 12.839], [14.253, 0.806, 0.166], [10.714, 9.652, 8.8], [4.354, 4.921, 11.693], [3.168, 7.879, 4.818], [11.848, 7.379, 13.516], [7.26, 11.376, 0.458], [8.758, 5.093, 6.586], [5.388, 3.403, 1.743], [13.315, 0.673, 11.126], [8.722, 8.702, 5.829], [14.41, 10.222, 6.388]], "Te": [[12.037, 9.918, 12.755], [0.685, 2.799, 3.371], [0.406, 14.134, 5.876], [7.327, 7.054, 7.469], [5.386, 0.824, 1.062], [11.149, 10.491, 4.204], [4.384, 8.806, 10.967], [9.646, 6.796, 14.634], [8.23, 4.27, 11.643], [11.197, 7.865, 6.918], [14.487, 7.481, 10.083], [3.679, 15.097, 8.178], [4.731, 2.682, 13.129], [14.631, 14.217, 2.138], [0.916, 9.226, 3.977], [8.863, 11.014, 7.581], [6.611, 10.171, 2.692], [13.714, 6.777, 0.081], [13.678, 4.103, 4.488], [2.12, 1.356, 10.586], [9.052, 13.066, 11.029], [4.161, 4.842, 9.129], [12.624, 13.606, 12.482], [0.146, 3.091, 0.676], [12.789, 11.333, 8.919], [4.617, 9.492, 6.357], [3.115, 0.611, 2.668], [8.612, 14.205, 6.949], [11.723, 14.762, 8.062], [7.32, 3.143, 7.502], [2.092, 5.948, 12.52], [14.388, 0.115, 8.758], [11.396, 2.076, 6.668], [3.64, 10.344, 15.05], [1.462, 8.356, 8.425], [5.82, 3.419, 4.275], [5.093, 12.895, 0.181], [13.406, 12.364, 5.002], [4.536, 7.242, 2.647], [1.082, 15.015, 13.815], [15.167, 8.866, 14.101], [11.211, 3.654, 15.068], [7.585, 4.474, 0.822], [2.94, 5.356, 5.69], [2.095, 6.536, 1.549], [12.263, 8.697, 2.233], [3.541, 4.354, 0.057], [6.644, 1.058, 10.326], [14.249, 6.735, 5.078], [6.45, 6.504, 11.767], [9.636, 12.441, 0.514], [11.807, 6.01, 11.296], [10.693, 14.87, 3.891], [8.23, 7.1, 3.283], [8.089, 1.395, 3.69], [0.92, 11.204, 11.766], [7.33, 9.563, 13.759], [4.788, 13.813, 5.845], [11.645, 0.932, 14.838], [8.246, 0.793, 14.258], [9.39, 9.394, 11.089], [4.956, 13.002, 12.214], [11.169, 4.868, 7.716], [15.011, 4.484, 8.685], [9.953, 5.181, 4.235], [4.952, 12.599, 9.328], [2.492, 2.194, 6.48], [7.414, 12.352, 4.139], [14.495, 11.677, 0.633], [1.233, 11.91, 7.32], [14.466, 2.805, 12.307], [6.863, 9.858, 9.515], [10.908, 1.924, 10.83], [2.463, 11.435, 3.225]]}}, "run_times": ["melt and quench on a learned NEP in LAMMPS, and an anneal on PET-MAD-S 1.6, 6 runs (100 atoms): 687 to 747 s each on 4 vCPUs (Intel Xeon).", "r²SCAN+rVV10 relaxation in VASP, 6 runs (100 atoms): 856 to 2,336 s each on 16 vCPUs (AMD EPYC).", "r²SCAN response to a field in VASP, with no result, 2 runs: 4,970 to 10,559 s each on 16 vCPUs (AMD EPYC, Intel Xeon).", "r²SCAN+rVV10 elastic constants in VASP, 6 runs (100 atoms): 956 to 3,250 s each on 16 vCPUs (AMD EPYC, Intel Xeon).", "HSE06 levels in VASP, 4 runs (100 atoms): 178 to 322 s each on 16 vCPUs (AMD EPYC, Intel Xeon).", "r²SCAN optical spectrum in VASP, 4 runs (100 atoms): 440 to 821 s each on 16 vCPUs (AMD EPYC, Intel Xeon).", "r²SCAN response to a field in VASP, 2 runs (100 atoms): 4,658 to 4,805 s each on 16 vCPUs (AMD EPYC).", "r²SCAN+rVV10 force constants in VASP, 2 runs (100 atoms): 601 to 838 s each on 16 vCPUs (AMD EPYC, Intel Xeon)."]}